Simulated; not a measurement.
{"formula": "GaAlSb2", "space_group": "P-4m2", "property": "point defect", "of": {"defect": "Sb vacancy"}, "method": {"name": "HSE06 supercell at one k-point, with the atoms relaxed from where r²SCAN+rVV10 left them after a search in PBEsol, and corrected for its size, with r²SCAN+rVV10's changes of energy in a larger supercell of 96 atoms", "program": "VASP 6.6.1, with our DFT code for the band gap and the permittivities, and pydefect 0.10.1 for the correction", "known_error": "Seven anion vacancies' levels were 0.5 eV from measured ones on average; those tests had no larger supercell and no relaxation in the hybrid."}, "notes": ["Charges from +3 to −3 were calculated, in a supercell of 48 atoms whose images lie 11.5 Å apart. There, at one mean-value k-point, away from Γ, VASP relaxed 20 defect structures with PBEsol, and then, with r²SCAN+rVV10, the best at each charge that the defect held. A relaxation stops, often at its first step in the second functional, once it is predicted to gain under 4 meV more in the first or 8 meV in the second, and that gain is counted. One that runs out of steps may have up to 50 meV left. The size correction (after Kumagai and Oba) uses a static permittivity of 13.6.", "Only the nearest neighbours are listed, so longer bonds may be left out.", "The remaining notes are on the crystal's structure and ground state.", "Without spin–orbit coupling, a narrow gap in r²SCAN+rVV10 of a compound of Sb, Te, Hg or Tl can be too wide as well as too narrow.", "With spin–orbit coupling a gap in r²SCAN+rVV10 is usually too narrow, so it needn't be nearer the real one than the gap without."], "caution": "Some of these results are doubtful; see the notes after them.", "values": {"host_band_gap_eV": 1.1, "stable_charges": [1, 0, -1, -2, -3], "transition_levels": [{"charges": "+1/0", "above_valence_band_eV": 0.64, "below_conduction_band_eV": 0.45}, {"charges": "0/-1", "above_valence_band_eV": 0.8, "below_conduction_band_eV": 0.3}, {"charges": "-1/-2", "above_valence_band_eV": 0.84, "below_conduction_band_eV": 0.26}, {"charges": "-2/-3", "above_valence_band_eV": 0.85, "below_conduction_band_eV": 0.25}], "capture_of_a_carrier": {"charge_before": 0, "captures": "hole", "zero_phonon_line_eV": 0.64, "relaxation_energy_eV": 0.34, "mean_phonon_energy_meV": 15, "huang_rhys_factor": 22.2, "classical_barrier_to_nonradiative_capture_eV": 0.07, "emission_peak_if_radiative_eV": null, "emission_width_at_300_K_eV": null}}, "structure": {"cell": {"a": 4.338, "c": 6.129}, "sites": [["Ga", "1a", 0, 0, 0], ["Al", "1c", 0.5, 0.5, 0.5], ["Sb", "2g", 0, 0.5, 0.2487]], "relaxed_in": "r²SCAN+rVV10", "starting_structure": "an ordered model of a disordered alloy, made by putting other elements into a structure from the Materials Project or the Crystallography Open Database and relaxing it with the learned potential PET-OMat"}, "ground_state": {"method": "r²SCAN+rVV10", "program": "our DFT code", "energy_above_hull_meV_per_atom": 4, "magnetic_order": "none"}, "notes_on_the_results": {"notes": ["VASP then relaxed the perfect cell and seven of the defect's structures in HSE06, on the same lattice but without dispersion forces. The perfect cell's atoms moved by up to 0.01 Å, which gained 0.00 eV, and the defect's structures were given the same moves beforehand. The valence-band top is the perfect cell's highest level, moved by r²SCAN's step from its k-point to the true top, and the gap of 1.1 eV is HSE06's by our DFT code. These values leave out spin–orbit coupling, which narrows the ground state's gap by 0.21 eV.", "With r²SCAN+rVV10, VASP also relaxed the states that are stable or nearly so in a larger supercell, of 96 atoms whose images lie 15.0 Å apart, and corrected them likewise. That changed their energies by +0.03 eV at +1, −0.04 eV at 0, +0.05 eV at −1, −0.33 eV at −2 and −0.76 eV at −3. HSE06 wasn't run in that cell, and its energies at those charges are given the same changes. A still larger cell might move a level by up to as much again, either way.", "As the Fermi level rises through the gap, the defect's charge goes from +1 to 0, then −1, then −2, then −3. (+1/0) lies 0.64 eV above the valence-band top and 0.45 eV below the conduction-band bottom. (0/−1) lies 0.80 eV above the valence-band top and 0.30 eV below the conduction-band bottom. (−1/−2) lies 0.84 eV above the valence-band top and 0.26 eV below the conduction-band bottom. (−2/−3) lies 0.85 eV above the valence-band top and 0.25 eV below the conduction-band bottom.", "Counting from the valence-band top, the study from r²SCAN+rVV10's energies, in the same gap, has (+1/0) at 0.45 eV; (0/−1) at 0.60 eV; (−1/−2) at 0.65 eV; (−2/−3) at 0.73 eV.", "At a charge of +1, its 2 nearest Ga (at first 2.65 Å away) move about 0.5 Å outwards, and its 2 nearest Al (at first 2.66 Å away) move about 0.55 Å inwards. At a charge of 0, with one unpaired electron and 42% of the atoms' spin on one Ga, its 2 nearest Ga (at first 2.65 Å away) move by up to 0.5 Å outwards and 0.1 Å inwards, and its 2 nearest Al (at first 2.66 Å away) move about 0.55 Å inwards. At a charge of −1, its 2 nearest Ga (at first 2.65 Å away) move about 0.45 Å inwards, and its 2 nearest Al (at first 2.66 Å away) move about 0.5 Å inwards. At a charge of −2, with one unpaired electron and 63% of the atoms' spin on two Ga and two Sb, one Al atom nearby moves 1.0 Å towards the site, and then has 1 Al at 2.77 Å, 3 Sb at 2.84 to 3.01 Å and 2 Ga at 3.18 to 3.26 Å, while one other Al atom moves 0.6 Å towards the site. At a charge of −3, its 2 nearest Ga (at first 2.65 Å away) move about 0.65 Å inwards, and its 2 nearest Al (at first 2.66 Å away) move about 0.75 Å inwards.", "At a charge of +3 it can rearrange, but the best such structure that was found misses being stable by 0.02 eV where it comes nearest: its 2 nearest Ga (at first 2.65 Å away) move about 0.6 Å outwards, and its 2 nearest Al (at first 2.66 Å away) move about 0.6 Å outwards.", "The defect's own relaxation in HSE06 gained 0.02 eV at +3, 0.03 eV at +2, 0.04 eV at +1, 0.12 eV at 0, 0.02 eV at −1, 0.02 eV at −2 and 0.02 eV at −3.", "At a charge of 0 the defect can capture a hole from the valence-band top, which frees 0.64 eV. The atoms then move, by 5.6 amu^½ Å in mass-weighted distance, and give 0.34 eV to phonons, so the emission peaks at 0.31 eV. By the forces that set off that motion, the phonons' mean energy is 15 meV, and so the Huang–Rhys factor is 22. That makes the band 0.17 eV wide at half its height in the cold, and 0.32 eV at 300 K. The two states' parabolas cross 0.07 eV up, which is the classical barrier to capture without light. Any error in HSE06's gap passes into these energies. Stiff modes rule the phonons' mean energy, so the Huang–Rhys factor is a lower bound. By these energies so much of what the capture frees goes to phonons that it would hardly give light, so its peak and width are only for information. In our one test, HSE06 put the emission of C in GaN 0.6 eV too low.", "That near the conduction-band bottom, and at so high a charge, (−1/−2) and (−2/−3) may not lie in the gap at all, given the error of the correction for the cell's size.", "The charges 0, −1 and −2 are stable by 0.08 eV at most, which is within this method's error, so they may not all be stable.", "Another form of this crystal is 1 meV per atom lower, so this one may be unstable to a distortion that this supercell can't hold."]}, "run_times": {"this_property": ["Our DFT code, r²SCAN single point, 2 runs (4 atoms): 5 s (72 k-points) and 13 s (360 k-points) on 4 vCPUs.", "Our DFT code, r²SCAN single point with band energies, 5 runs (4 atoms, 245 k-points): from 7 s (bands at 7 k-points) to 17 s (bands at 100 k-points) on 4 vCPUs, summing to 53 s.", "Our DFT code, HSE06 single point with band energies (4 atoms, 108 k-points, bands at 2 k-points): 31 s on 16 vCPUs (Intel Xeon).", "Our DFT code, r²SCAN DFPT Γ-point phonons, permittivity and Born charges with their ground state (4 atoms, 245 k-points, 1,568-point k-mesh for the density and further k-points of its own for the field's response): 66 s on 16 vCPUs (Intel Xeon).", "pydefect, finite-size charge corrections, 35 runs: 2 to 3 s each on 4 vCPUs, summing to 75 s.", "Its runs, timed or not, include those on the perfect crystal, and the semilocal search for the defect's structures."]}}